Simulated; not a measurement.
{"material": "β-Al₀.₂₅Ga₁.₇₅O₃/β-Al₁.₂₅Ga₀.₇₅O₃ on β-Ga₂O₃(010)", "family": "junctions of β-Ga₂O₃'s alloys", "design": {"substrate": "beta-Ga2O3", "face": "010", "first": "beta-Al0.25Ga1.75O3", "second": "beta-Al1.25Ga0.75O3"}, "junction": "β-Al₀.₂₅Ga₁.₇₅O₃/β-Al₁.₂₅Ga₀.₇₅O₃ on β-Ga₂O₃(010)", "structure": "β-gallia", "substrate": "β-Ga₂O₃", "face": "(010)", "method": {"program": "dft", "version": "0.2.0 for most permittivities and relaxations of superlattices", "settings": "PAW at 520 eV. Each layer is relaxed in r²SCAN as a strained bulk crystal. Its band edges are those of a dielectric-dependent hybrid, which is PBE0 with its share of exact exchange set once to the inverse of the layer's electronic permittivity in r²SCAN. r²SCAN adds the shifts from a finer k-mesh and from spin–orbit coupling. The potentials at the atoms of an r²SCAN superlattice line up the two layers, whose middles are held while the interfaces relax, and the barriers are the mean of its two interfaces'."}, "check_against_measurements": {"summary": "The barrier for electrons was compared with 10 measured junctions of β-(Al,Ga)₂O₃ on β-Ga₂O₃ (Bhuiyan et al., 2020, 2021 and 2023; Wakabayashi et al., 2018), each a valence offset from photoemission plus measured gaps, with up to 52% Al, which was rounded to eighths. Its mean error was 0.07 eV in a value and 0.12 eV in a change between two junctions, but nine of the ten come from one laboratory and are uncertain by 0.15 to 0.2 eV, and four are on (100), which isn't offered here since its calculated value depends by up to 0.2 eV on where the alloy's cell is cut. The barrier for holes, on which the type of alignment rests, failed its check, and the face's effect, alloys with In or more Al, other substrates and the gaps are unchecked.", "properties": {"barrier for electrons": {"bar": "met", "least_change_taken_as_resolved": "0.2 eV"}}, "failed": {"barrier for holes": "an error in a change of 0.133 eV, against a bar of 0.06 and 0.125 for predicting no change"}}, "warnings": "An alloy is one small ordered cell, the interfaces are undoped, and the atoms don't vibrate. Whether a layer could be grown, or would relax its strain, separate or take another structure, is untested.", "definitions": "The barrier for electrons is the second layer's conduction edge less the first's, and that for holes is the first's valence edge less the second's. Of the four methods, the last is the result, and the only one that the check against measurements speaks of. The substrate only sets the lattice in the plane. Strain is positive under tension, against a lattice that in an alloy is interpolated linearly between calculated ones.", "barriers_from_the_first_layer_into_the_second_eV": {"r²SCAN": {"electrons": 0.932, "holes": -0.171}, "HSE06": {"electrons": 0.884, "holes": -0.128}, "dielectric-dependent hybrid": {"electrons": 1.016, "holes": 0.112}, "that hybrid with spin–orbit coupling": {"electrons": 1.016, "holes": 0.111}}, "calculated_alignment": "straddling (type I)", "layers": [{"material": "β-Al₀.₂₅Ga₁.₇₅O₃", "is_an_ordered_model_of_an_alloy": true, "strains_along_the_cell_vectors_in_the_plane_percent": [0.41, 0.46], "principal_strains_in_the_plane_percent": [0.41, 0.48], "strain_along_the_growth_percent": -0.43, "mean_bonds_A": {"Al–O": 1.945, "Ga–O": 1.997, "Ga–O in tetrahedra": 1.846}, "electronic_permittivity_r2scan": 3.67, "share_of_exact_exchange": 0.272, "orbitals_of_the_edges_r2scan": {"valence": {"O 2p": 0.985, "Ga 4p": 0.006, "Ga 3d": 0.006}, "conduction": {"O 2s": 0.312, "O 2p": 0.026, "Al 3s": 0.039, "Ga 4s": 0.607, "Ga 4p": 0.015}}, "gap_eV": {"r²SCAN": 3.154, "HSE06": 4.292, "dielectric-dependent hybrid": 5.239, "that hybrid with spin–orbit coupling": 5.24}, "structure_before_relaxing_A": {"symbols": ["O", "O", "O", "O", "O", "O", "O", "O", "O", "O", "O", "O", "Al", "Ga", "Ga", "Ga", "Ga", "Ga", "Ga", "Ga"], "cell": [[5.809, 0.0, 0.0], [-2.925066, 11.899769, 0.0], [0.0, 0.0, 3.014985]], "positions": [[0.156354, 1.963462, 0.0], [2.764431, 2.05866, 0.0], [0.04208, 5.902285, 0.0], [2.841854, 5.997484, 0.0], [0.119503, 9.841109, 0.0], [2.72758, 9.936307, 0.0], [4.304387, 0.047599, 1.507493], [1.582036, 3.891225, 1.507493], [4.190113, 3.986423, 1.507493], [-1.306179, 7.913346, 1.507493], [1.301898, 8.008545, 1.507493], [-1.420453, 11.85217, 1.507493], [2.990452, 4.045922, 0.0], [-0.106518, 7.853848, 0.0], [1.356015, 1.903963, 1.507493], [1.527919, 9.995806, 1.507493], [4.354899, 1.070979, 0.0], [-1.470965, 10.82879, 0.0], [-0.008432, 4.878905, 1.507493], [2.892366, 7.020864, 1.507493]]}, "structure_after_relaxing_A": {"symbols": ["O", "O", "O", "O", "O", "O", "O", "O", "O", "O", "O", "O", "Al", "Ga", "Ga", "Ga", "Ga", "Ga", "Ga", "Ga"], "cell": [[5.809, 0.0, 0.0], [-2.925066, 11.899769, 0.0], [0.0, 0.0, 3.009877]], "positions": [[0.160487, 1.993425, 0.0], [2.79136, 2.129432, 0.0], [0.03143, 5.880489, 0.0], [2.842587, 5.92308, 0.0], [0.115785, 9.829417, 0.0], [2.735962, 9.956781, 0.0], [4.311138, 0.058715, 1.504938], [1.615019, 3.909708, 1.504938], [4.132336, 4.01775, 1.504938], [-1.324289, 7.877501, 1.504938], [1.308981, 7.993755, 1.504938], [-1.411767, 11.883042, 1.504938], [2.973799, 4.062206, 0.0], [-0.103024, 7.811971, 0.0], [1.385064, 1.917858, 1.504938], [1.520453, 10.008525, 1.504938], [4.359147, 1.108296, 0.0], [-1.46156, 10.830242, 0.0], [-0.025392, 4.829126, 1.504938], [2.881826, 6.976373, 1.504938]]}}, {"material": "β-Al₁.₂₅Ga₀.₇₅O₃", "is_an_ordered_model_of_an_alloy": true, "strains_along_the_cell_vectors_in_the_plane_percent": [2.09, 2.33], "principal_strains_in_the_plane_percent": [2.06, 2.43], "strain_along_the_growth_percent": -1.56, "mean_bonds_A": {"Al–O": 1.946, "Al–O in tetrahedra": 1.797, "Ga–O in tetrahedra": 1.852}, "electronic_permittivity_r2scan": 3.28, "share_of_exact_exchange": 0.305, "orbitals_of_the_edges_r2scan": {"valence": {"O 2p": 0.98, "Al 3p": 0.006, "Ga 4p": 0.006}, "conduction": {"O 2s": 0.295, "O 2p": 0.07, "Al 3s": 0.232, "Al 3p": 0.006, "Ga 4s": 0.376, "Ga 4p": 0.022}}, "gap_eV": {"r²SCAN": 3.914, "HSE06": 5.047, "dielectric-dependent hybrid": 6.367, "that hybrid with spin–orbit coupling": 6.367}, "structure_before_relaxing_A": {"symbols": ["O", "O", "O", "O", "O", "O", "O", "O", "O", "O", "O", "O", "Al", "Al", "Al", "Al", "Al", "Ga", "Ga", "Ga"], "cell": [[5.809, 0.0, 0.0], [-2.925066, 11.899769, 0.0], [0.0, 0.0, 2.918885]], "positions": [[0.156354, 1.963462, 0.0], [2.764431, 2.05866, 0.0], [0.04208, 5.902285, 0.0], [2.841854, 5.997484, 0.0], [0.119503, 9.841109, 0.0], [2.72758, 9.936307, 0.0], [4.304387, 0.047599, 1.459442], [1.582036, 3.891225, 1.459442], [4.190113, 3.986423, 1.459442], [-1.306179, 7.913346, 1.459442], [1.301898, 8.008545, 1.459442], [-1.420453, 11.85217, 1.459442], [2.990452, 4.045922, 0.0], [-0.106518, 7.853848, 0.0], [1.356015, 1.903963, 1.459442], [1.527919, 9.995806, 1.459442], [4.354899, 1.070979, 0.0], [-1.470965, 10.82879, 0.0], [-0.008432, 4.878905, 1.459442], [2.892366, 7.020864, 1.459442]]}, "structure_after_relaxing_A": {"symbols": ["O", "O", "O", "O", "O", "O", "O", "O", "O", "O", "O", "O", "Al", "Al", "Al", "Al", "Al", "Ga", "Ga", "Ga"], "cell": [[5.809, 0.0, 0.0], [-2.925066, 11.899769, 0.0], [0.0, 0.0, 2.911936]], "positions": [[0.163925, 1.878439, 0.0], [2.797499, 2.056325, 0.0], [0.053176, 5.965688, 0.0], [2.836162, 5.921722, 0.0], [0.130848, 9.830662, 0.0], [2.664833, 9.999186, 0.0], [4.303023, 0.070143, 1.455968], [1.584389, 3.829642, 1.455968], [4.149592, 4.006646, 1.455968], [-1.25969, 7.895209, 1.455968], [1.298085, 8.052184, 1.455968], [-1.403967, 11.906521, 1.455968], [2.960225, 4.025649, 0.0], [-0.058758, 7.851049, 0.0], [1.377301, 1.873881, 1.455968], [1.480697, 10.052212, 1.455968], [4.361417, 1.082642, 0.0], [-1.487827, 10.809181, 0.0], [-0.015688, 4.853231, 1.455968], [2.904098, 7.037479, 1.455968]]}}], "superlattice": {"thicknesses_A": {"β-Al₀.₂₅Ga₁.₇₅O₃": 10.5, "β-Al₁.₂₅Ga₀.₇₅O₃": 10.2}, "atoms_held": [2, 5, 9, 12, 16, 19, 22, 25, 29, 32, 36, 39, 44, 47, 50, 53, 58, 61, 64, 67, 71, 74, 78, 81, 85, 88, 93, 96, 100, 103, 107, 110, 113, 116, 121, 124, 127, 130, 135, 138], "structure_before_relaxing_A": {"symbols": ["O", "O", "O", "O", "O", "O", "O", "O", "O", "O", "O", "O", "O", "O", "O", "O", "O", "O", "O", "O", "O", "O", "O", "O", "O", "O", "O", "O", "O", "O", "O", "O", "O", "O", "O", "O", "O", "O", "O", "O", "O", "O", "Al", "Al", "Al", "Al", "Ga", "Ga", "Ga", "Ga", "Ga", "Ga", "Ga", "Ga", "Ga", "Ga", "Ga", "Ga", "Ga", "Ga", "Ga", "Ga", "Ga", "Ga", "Ga", "Ga", "Ga", "Ga", "Ga", "Ga", "O", "O", "O", "O", "O", "O", "O", "O", "O", "O", "O", "O", "O", "O", "O", "O", "O", "O", "O", "O", "O", "O", "O", "O", "O", "O", "O", "O", "O", "O", "O", "O", "O", "O", "O", "O", "O", "O", "O", "O", "O", "O", "Al", "Al", "Al", "Al", "Al", "Al", "Al", "Al", "Al", "Al", "Al", "Al", "Al", "Al", "Al", "Al", "Al", "Ga", "Ga", "Ga", "Ga", "Ga", "Ga", "Ga", "Ga", "Ga", "Ga", "Ga"], "cell": [[5.809, 0.0, 0.0], [-2.925066, 11.899769, 0.0], [0.0, 0.0, 20.726346]], "positions": [[0.160487, 1.993425, 0.0], [0.160487, 1.993425, 3.009877], [0.160487, 1.993425, 6.019754], [0.160487, 1.993425, 9.029631], [2.79136, 2.129432, 3.009877], [2.79136, 2.129432, 6.019754], [2.79136, 2.129432, 9.029631], [0.03143, 5.880489, 0.0], [0.03143, 5.880489, 3.009877], [0.03143, 5.880489, 6.019754], [0.03143, 5.880489, 9.029631], [2.842587, 5.92308, 3.009877], [2.842587, 5.92308, 6.019754], [2.842587, 5.92308, 9.029631], [0.115785, 9.829417, 0.0], [0.115785, 9.829417, 3.009877], [0.115785, 9.829417, 6.019754], [0.115785, 9.829417, 9.029631], [2.735962, 9.956781, 3.009877], [2.735962, 9.956781, 6.019754], [2.735962, 9.956781, 9.029631], [4.311138, 0.058715, 1.504938], [4.311138, 0.058715, 4.514815], [4.311138, 0.058715, 7.524692], [1.615019, 3.909708, 1.504938], [1.615019, 3.909708, 4.514815], [1.615019, 3.909708, 7.524692], [1.615019, 3.909708, 10.534569], [4.132336, 4.01775, 1.504938], [4.132336, 4.01775, 4.514815], [4.132336, 4.01775, 7.524692], [-1.324289, 7.877501, 1.504938], [-1.324289, 7.877501, 4.514815], [-1.324289, 7.877501, 7.524692], [-1.324289, 7.877501, 10.534569], [1.308981, 7.993755, 1.504938], [1.308981, 7.993755, 4.514815], [1.308981, 7.993755, 7.524692], [-1.411767, 11.883042, 1.504938], [-1.411767, 11.883042, 4.514815], [-1.411767, 11.883042, 7.524692], [-1.411767, 11.883042, 10.534569], [2.973799, 4.062206, 0.0], [2.973799, 4.062206, 3.009877], [2.973799, 4.062206, 6.019754], [2.973799, 4.062206, 9.029631], [-0.103024, 7.811971, 3.009877], [-0.103024, 7.811971, 6.019754], [-0.103024, 7.811971, 9.029631], [1.385064, 1.917858, 1.504938], [1.385064, 1.917858, 4.514815], [1.385064, 1.917858, 7.524692], [1.520453, 10.008525, 1.504938], [1.520453, 10.008525, 4.514815], [1.520453, 10.008525, 7.524692], [1.520453, 10.008525, 10.534569], [4.359147, 1.108296, 0.0], [4.359147, 1.108296, 3.009877], [4.359147, 1.108296, 6.019754], [4.359147, 1.108296, 9.029631], [-1.46156, 10.830242, 3.009877], [-1.46156, 10.830242, 6.019754], [-1.46156, 10.830242, 9.029631], [-0.025392, 4.829126, 1.504938], [-0.025392, 4.829126, 4.514815], [-0.025392, 4.829126, 7.524692], [2.881826, 6.976373, 1.504938], [2.881826, 6.976373, 4.514815], [2.881826, 6.976373, 7.524692], [2.881826, 6.976373, 10.534569], [0.163925, 1.878439, 11.990538], [0.163925, 1.878439, 14.902473], [0.163925, 1.878439, 17.81441], [2.797499, 2.056325, 11.990538], [2.797499, 2.056325, 14.902473], [2.797499, 2.056325, 17.81441], [2.797499, 2.056325, 0.0], [0.053176, 5.965688, 11.990538], [0.053176, 5.965688, 14.902473], [0.053176, 5.965688, 17.81441], [2.836162, 5.921722, 11.990538], [2.836162, 5.921722, 14.902473], [2.836162, 5.921722, 17.81441], [2.836162, 5.921722, 0.0], [0.130848, 9.830662, 11.990538], [0.130848, 9.830662, 14.902473], [0.130848, 9.830662, 17.81441], [2.664833, 9.999186, 11.990538], [2.664833, 9.999186, 14.902473], [2.664833, 9.999186, 17.81441], [2.664833, 9.999186, 0.0], [4.303023, 0.070143, 10.53457], [4.303023, 0.070143, 13.446506], [4.303023, 0.070143, 16.358441], [4.303023, 0.070143, 19.270378], [1.584389, 3.829642, 13.446506], [1.584389, 3.829642, 16.358441], [1.584389, 3.829642, 19.270378], [4.149592, 4.006646, 10.53457], [4.149592, 4.006646, 13.446506], [4.149592, 4.006646, 16.358441], [4.149592, 4.006646, 19.270378], [-1.25969, 7.895209, 13.446506], [-1.25969, 7.895209, 16.358441], [-1.25969, 7.895209, 19.270378], [1.298085, 8.052184, 10.53457], [1.298085, 8.052184, 13.446506], [1.298085, 8.052184, 16.358441], [1.298085, 8.052184, 19.270378], [1.521099, 0.006752, 13.446506], [1.521099, 0.006752, 16.358441], [1.521099, 0.006752, 19.270378], [2.960225, 4.025649, 11.990538], [2.960225, 4.025649, 14.902473], [2.960225, 4.025649, 17.81441], [-0.058758, 7.851049, 11.990538], [-0.058758, 7.851049, 14.902473], [-0.058758, 7.851049, 17.81441], [-0.058758, 7.851049, 0.0], [1.377301, 1.873881, 10.53457], [1.377301, 1.873881, 13.446506], [1.377301, 1.873881, 16.358441], [1.377301, 1.873881, 19.270378], [1.480697, 10.052212, 13.446506], [1.480697, 10.052212, 16.358441], [1.480697, 10.052212, 19.270378], [4.361417, 1.082642, 11.990538], [4.361417, 1.082642, 14.902473], [4.361417, 1.082642, 17.81441], [-1.487827, 10.809181, 11.990538], [-1.487827, 10.809181, 14.902473], [-1.487827, 10.809181, 17.81441], [-1.487827, 10.809181, 0.0], [-0.015688, 4.853231, 10.53457], [-0.015688, 4.853231, 13.446506], [-0.015688, 4.853231, 16.358441], [-0.015688, 4.853231, 19.270378], [2.904098, 7.037479, 13.446506], [2.904098, 7.037479, 16.358441], [2.904098, 7.037479, 19.270378]]}, "structure_after_relaxing_A": {"symbols": ["O", "O", "O", "O", "O", "O", "O", "O", "O", "O", "O", "O", "O", "O", "O", "O", "O", "O", "O", "O", "O", "O", "O", "O", "O", "O", "O", "O", "O", "O", "O", "O", "O", "O", "O", "O", "O", "O", "O", "O", "O", "O", "Al", "Al", "Al", "Al", "Ga", "Ga", "Ga", "Ga", "Ga", "Ga", "Ga", "Ga", "Ga", "Ga", "Ga", "Ga", "Ga", "Ga", "Ga", "Ga", "Ga", "Ga", "Ga", "Ga", "Ga", "Ga", "Ga", "Ga", "O", "O", "O", "O", "O", "O", "O", "O", "O", "O", "O", "O", "O", "O", "O", "O", "O", "O", "O", "O", "O", "O", "O", "O", "O", "O", "O", "O", "O", "O", "O", "O", "O", "O", "O", "O", "O", "O", "O", "O", "O", "O", "Al", "Al", "Al", "Al", "Al", "Al", "Al", "Al", "Al", "Al", "Al", "Al", "Al", "Al", "Al", "Al", "Al", "Ga", "Ga", "Ga", "Ga", "Ga", "Ga", "Ga", "Ga", "Ga", "Ga", "Ga"], "cell": [[5.809, 0.0, 0.0], [-2.925066, 11.899769, 0.0], [0.0, 0.0, 20.726346]], "positions": [[0.18173, 1.957681, -0.032358], [0.159333, 1.989256, 3.007897], [0.160487, 1.993425, 6.019754], [0.194525, 1.968842, 9.07929], [2.788116, 2.130354, 3.008209], [2.79136, 2.129432, 6.019754], [2.77283, 2.117233, 9.06136], [0.045015, 5.953903, 0.038063], [0.036224, 5.893744, 3.020428], [0.03143, 5.880489, 6.019754], [0.03769, 5.887932, 9.010714], [2.84862, 5.934697, 3.00515], [2.842587, 5.92308, 6.019754], [2.840661, 5.924073, 9.021056], [0.115236, 9.804132, -0.02531], [0.116173, 9.824989, 3.007576], [0.115785, 9.829417, 6.019754], [0.117064, 9.842445, 9.027821], [2.734386, 9.940059, 3.00309], [2.735962, 9.956781, 6.019754], [2.740131, 9.965702, 9.032343], [4.308187, 0.057243, 1.504426], [4.311138, 0.058715, 4.514815], [4.318601, 0.072021, 7.537149], [1.610249, 3.90985, 1.509725], [1.615019, 3.909708, 4.514815], [1.613395, 3.905885, 7.526361], [1.591965, 3.84649, 10.523912], [4.142515, 4.018528, 1.519126], [4.132336, 4.01775, 4.514815], [4.133073, 4.005982, 7.520842], [-1.290451, 7.884097, 1.451844], [-1.324289, 7.877501, 4.514815], [-1.324767, 7.882472, 7.527906], [-1.293685, 7.884521, 10.567054], [1.298031, 7.998481, 1.459924], [1.308981, 7.993755, 4.514815], [1.309576, 8.001645, 7.527673], [-1.417493, 11.867908, 1.52196], [-1.411767, 11.883042, 4.514815], [-1.40701, 11.889008, 7.510612], [-1.403118, 11.925825, 10.496072], [2.96754, 4.055772, 0.033682], [2.973538, 4.063858, 3.012618], [2.973799, 4.062206, 6.019754], [2.966821, 4.050631, 9.017086], [-0.107219, 7.819993, 2.997559], [-0.103024, 7.811971, 6.019754], [-0.101708, 7.821093, 9.035852], [1.37451, 1.906516, 1.49525], [1.385064, 1.917858, 4.514815], [1.378041, 1.916067, 7.539543], [1.519353, 10.010974, 1.49233], [1.520453, 10.008525, 4.514815], [1.521004, 10.01801, 7.526129], [1.515639, 10.038002, 10.528314], [4.36018, 1.09691, -0.010764], [4.354488, 1.110126, 3.00761], [4.359147, 1.108296, 6.019754], [4.367035, 1.124097, 9.048155], [-1.465335, 10.821562, 3.02101], [-1.46156, 10.830242, 6.019754], [-1.459837, 10.849574, 9.017169], [-0.022499, 4.855304, 1.51113], [-0.025392, 4.829126, 4.514815], [-0.028575, 4.826736, 7.518147], [2.896719, 7.002626, 1.508443], [2.881826, 6.976373, 4.514815], [2.879847, 6.981428, 7.520006], [2.894681, 7.000588, 10.51059], [0.176938, 1.895759, 11.986833], [0.163925, 1.878439, 14.902473], [0.166069, 1.881986, 17.812484], [2.803328, 2.068974, 11.977979], [2.797499, 2.056325, 14.902473], [2.801426, 2.061716, 17.821913], [2.773914, 2.111946, -0.012559], [0.045386, 5.947903, 11.969104], [0.053176, 5.965688, 14.902473], [0.052306, 5.960383, 17.820005], [2.83257, 5.910356, 11.983613], [2.836162, 5.921722, 14.902473], [2.839185, 5.927614, 17.81984], [2.839301, 5.925614, 0.025467], [0.113818, 9.81602, 12.030204], [0.130848, 9.830662, 14.902473], [0.127304, 9.82375, 17.812487], [2.709242, 9.988984, 12.046319], [2.664833, 9.999186, 14.902473], [2.673953, 9.988834, 17.805513], [2.698978, 9.980795, -0.043247], [4.3115, 0.091206, 10.567736], [4.307005, 0.079139, 13.444859], [4.303023, 0.070143, 16.358441], [4.298818, 0.026036, 19.217765], [1.585433, 3.830015, 13.446928], [1.584389, 3.829642, 16.358441], [1.589461, 3.8528, 19.265654], [4.138004, 4.013367, 10.497183], [4.150158, 4.002307, 13.437792], [4.149592, 4.006646, 16.358441], [4.147834, 4.021519, 19.290105], [-1.258391, 7.873616, 13.453483], [-1.25969, 7.895209, 16.358441], [-1.254797, 7.872588, 19.273741], [1.298944, 8.002879, 10.555974], [1.296522, 8.04188, 13.449582], [1.298085, 8.052184, 16.358441], [1.298178, 8.038534, 19.272364], [1.529354, 0.02041, 13.446107], [1.521099, 0.006752, 16.358441], [1.5216, 0.023453, 19.2937], [2.961566, 4.032587, 11.97412], [2.960225, 4.025649, 14.902473], [2.962158, 4.041471, 17.823833], [-0.066916, 7.834737, 12.000609], [-0.058758, 7.851049, 14.902473], [-0.062773, 7.843437, 17.812863], [-0.069322, 7.833501, 0.007544], [1.397239, 1.905402, 10.537097], [1.380161, 1.883597, 13.45245], [1.377301, 1.873881, 16.358441], [1.393891, 1.899526, 19.252227], [1.480432, 10.05031, 13.456751], [1.480697, 10.052212, 16.358441], [1.482087, 10.023688, 19.256555], [4.372904, 1.111441, 12.005133], [4.361417, 1.082642, 14.902473], [4.364705, 1.086754, 17.803799], [-1.467215, 10.837657, 11.976303], [-1.487827, 10.809181, 14.902473], [-1.486081, 10.819028, 17.829721], [-1.469835, 10.812371, 0.022635], [-0.018591, 4.833135, 10.508015], [-0.015843, 4.855168, 13.441261], [-0.015688, 4.853231, 16.358441], [-0.014419, 4.860269, 19.28863], [2.901809, 7.031462, 13.440195], [2.904098, 7.037479, 16.358441], [2.90555, 7.033456, 19.285294]]}}, "run_times": ["r²SCAN relaxation of a strained layer in the DFT code, 2 runs (20 atoms): 55 to 64 s each on 16 vCPUs (AMD EPYC).", "r²SCAN bands and permittivity of a strained layer in the DFT code, 2 runs (20 atoms): 262 to 416 s each on 16 vCPUs (AMD EPYC).", "r²SCAN, HSE06, dielectric-dependent hybrid and spin–orbit levels of a strained layer in the DFT code, 2 runs (20 atoms): 74 to 196 s each on 16 vCPUs (AMD EPYC, Intel Xeon).", "r²SCAN relaxation of the superlattice (140 atoms): 82 s on 16 vCPUs (AMD EPYC)."]}